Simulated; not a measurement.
{"formula": "ZrTaGa", "space_group": "Ima2", "property": "orbital make-up of the electronic states", "method": {"name": "r²SCAN, with Löwdin's projections of the states", "program": "our DFT code", "known_error": "In our tests on 61 crystals, our DFT code and VASP agreed within 0.05 eV on a centre and 1 point on a share nine times in ten, but another choice of orbitals often changes a share by 10 to 60% of itself, and typically moves a centre by 0.1 eV, or by 0.3 for an early metal's d and 0.7 for a metal's p."}, "notes": ["Our DFT code projects the states on free atoms' orbitals, made orthogonal by Löwdin's method, and our own script averages over energy, so counts and shares are approximate.", "A shell's centre is the mean energy of the middle 80% of its filled states, over all its element's atoms, and its marks are the means around their 10% and 90% points. Its count includes its share of the bonds, so a formally empty shell has one too.", "Energies are from the Fermi level, and states are counted down to −17 eV. A shell may have gaps between its marks, so its centre is a mean and needn't be a level. Weight in a distant band can pull a mark far out, and the centre too.", "Densities of states are of both spins, and are converged to about 5%, except beside narrow peaks and in dips. Those at the Fermi level are averaged over about 0.1 eV, so beside a steep edge they take in its tail.", "The rest of the states lies in shells that aren't named, such as most elements' outer s, or in no orbital, as between the atoms. Most metals' empty p shells aren't projected on, so their neighbours' counts and shares take in part of that weight.", "These states are calculated without spin–orbit coupling, which would split Ta 5d."], "structure": {"cell": {"a": 5.218, "b": 6.495, "c": 6.506}, "sites": [["Zr", "4b", 0.25, 0.1519, 0], ["Ta", "4b", 0.25, 0.6566, 0.1902], ["Ga", "4a", 0, 0, 0.3525]], "relaxed_in": "r²SCAN", "starting_structure": "a calculated one from the Open Quantum Materials Database"}, "values": {"filled_shells": {"Zr 4d": {"electrons_per_atom": 3.1, "centre_eV": -1.58, "lower_mark_eV": -4.5, "upper_mark_eV": -0.4}, "Ta 5d": {"electrons_per_atom": 3.9, "centre_eV": -1.53, "lower_mark_eV": -4.0, "upper_mark_eV": -0.5}, "Ga 4s": {"electrons_per_atom": 1.0, "centre_eV": -6.84, "lower_mark_eV": -8.9, "upper_mark_eV": -2.6}, "Ga 4p": {"electrons_per_atom": 2.5, "centre_eV": -2.64, "lower_mark_eV": -6.4, "upper_mark_eV": -0.8}}, "states_at_the_fermi_level_per_eV_per_atom": 0.41, "mean_states_per_eV_per_atom_in_ranges_from_the_fermi_level": {"−1.5 to 0 eV": 1.18, "−0.3 to 0 eV": 0.55, "0 to 0.3 eV": 0.35, "0 to 1.5 eV": 0.58}, "shares_at_the_fermi_level_percent": {"Zr 4d": 42, "Ta 5d": 40, "Ga 4p": 9, "Ga 4s": 1, "the rest": 7}, "states_at_the_fermi_level_per_eV_per_atom_of_its_element": {"Zr 4d": 0.52, "Ta 5d": 0.5, "Ga 4s": 0.008, "Ga 4p": 0.12}}, "ground_state": {"method": "r²SCAN", "program": "our DFT code", "energy_above_hull_meV_per_atom": 88, "magnetic_order": "none"}, "notes_on_the_results": {"notes": ["Within 1.5 eV of the Fermi level the density of states, per eV and atom and averaged over about 0.1 eV, is highest (1.79) at −1.30 eV. It stays above half of that from −1.88 to −0.63 eV, which reaches beyond those 1.5 eV. Within 1.5 eV of the Fermi level it is lowest (0.33) at +0.15 eV."]}, "run_times": {"this_property": ["Our DFT code, r²SCAN single point with density of states (6 atoms, 9×9×9 k-mesh, 16×16×16 k-mesh for the density of states): 60 s on 16 vCPUs (Intel Xeon)."]}}